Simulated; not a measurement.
{"formula": "MoPd12Ga3", "space_group": "P4/mmm", "property": "relaxed structure and formation energy", "method": {"name": "r²SCAN", "program": "dft", "known_error": "On alloys and other crystals with few anions or none in our tests, it missed measured formation enthalpies by 0.05 eV per atom and volumes by 1.5% on average. Its competing phases and elements may have used any of our builds. Put on one zero, their energies agreed within 0.13 meV per atom in nine of ten, but about one magnetic run in fifty ended in another state."}, "notes": ["A learned potential took the relaxation's first steps, and DFT finished it. No distortion of lower symmetry was looked for, except any that an order of spins or orbitals brings, so the crystal may be unstable against one.", "The hull is built from a list of measured and predicted phases of these elements, in the same method. Most of those were relaxed by a learned potential and then loosely by DFT, which in a few left the potential's cell as it was.", "In our tests the cohesive energies of 22 transition metals missed by 0.4 eV per atom on average, and a compound carries its elements' errors in proportion.", "The states at the Fermi level are averaged over about 0.1 eV.", "A label such as Pd1 counts that element's sites, in the structure's order.", "The formation energy is relative to bcc Mo, fcc Pd (ferromagnetic in r²SCAN, unlike the real metal; the moments lower that metal by about 10 meV per Pd atom) and α-Ga.", "Our list of phases has no other structure of this formula, so none was compared."], "caution": "Some of these results are doubtful; see the notes after them.", "values": {"formation_energy_eV_per_atom": -0.366, "energy_above_hull_meV_per_atom": 38, "cohesive_energy_eV_per_atom": 4.33, "band_gap_eV": 0.0, "states_at_fermi_level_per_eV_per_atom": 0.58, "unenhanced_sommerfeld_coefficient_mJ_per_K2_per_mol_of_atoms": 1.36, "density_g_per_cm3": 11.15, "volume_Å3_per_atom": 14.72, "magnetic_order": "ferromagnetic", "kind_of_order_is_decided_in_this_method": false, "net_moment_μB_per_formula_unit": 0.53, "dimensions_of_bonding": 3, "is_polar": false, "nearest_neighbours_Å": {"Pd–Ga": 2.66, "Mo–Pd": 2.72, "Pd–Pd": 2.72}, "neighbours": {"Mo": "12 Pd (8 at 2.72 and 4 at 2.75 Å) [cuboctahedron]", "Pd1": "8 Pd at 2.72 Å and 4 Mo at 2.75 Å [cuboctahedron]", "Pd2 and Pd3": "4 Ga at 2.75 Å and 8 Pd at 2.75 to 2.78 Å [cuboctahedron]", "Pd4": "2 Mo at 2.72 Å, 8 Pd (2 at 2.72, 4 at 2.75 and 2 at 2.76 Å) and 2 Ga at 2.88 Å [cuboctahedron]", "Pd5": "4 Ga (2 at 2.66 and 2 at 2.75 Å) and 8 Pd (6 at 2.75 and 2 at 2.78 Å) [cuboctahedron]", "Ga1 and Ga2": "12 Pd at 2.66 to 2.88 Å [cuboctahedron]"}, "shortest_distances_of_other_pairs_Å": {"Ga–Ga": 3.77, "Mo–Mo": 3.89}, "lowest_mixture_of_other_formulas": [{"formula": "Pd13Ga5", "space_group": "C2/m", "share_of_atoms": 0.675, "formation_energy_eV_per_atom": -0.558, "structure_is_from": "the Materials Project"}, {"formula": "MoPd8", "space_group": "I4/mmm", "share_of_atoms": 0.206, "formation_energy_eV_per_atom": -0.092, "structure_is_from": "Alexandria"}, {"formula": "MoPd2", "space_group": "Immm", "share_of_atoms": 0.119, "formation_energy_eV_per_atom": -0.079, "structure_is_from": "the Materials Project"}], "energy_above_that_mixture_meV_per_atom": 38}, "structure": {"cell": {"a": 3.885, "c": 15.605}, "sites": [["Mo", "1a", 0, 0, 0], ["Pd", "1c", 0.5, 0.5, 0], ["Pd", "1d", 0.5, 0.5, 0.5], ["Pd", "2h", 0.5, 0.5, 0.2481], ["Pd", "4i", 0, 0.5, 0.1223], ["Pd", "4i", 0, 0.5, 0.3751], ["Ga", "1b", 0, 0, 0.5], ["Ga", "2g", 0, 0, 0.2586]], "relaxed_in": "r²SCAN", "before_relaxation": {"source": "a calculated one from the Alexandria database", "space_group": "P4/mmm", "cell": {"a": 3.925, "c": 15.729}, "sites": [["Mo", "1a", 0, 0, 0], ["Pd", "1c", 0.5, 0.5, 0], ["Pd", "1d", 0.5, 0.5, 0.5], ["Pd", "2h", 0.5, 0.5, 0.2482], ["Pd", "4i", 0, 0.5, 0.1221], ["Pd", "4i", 0, 0.5, 0.375], ["Ga", "1b", 0, 0, 0.5], ["Ga", "2g", 0, 0, 0.2582]]}}, "notes_on_the_results": {"notes": ["The magnetic order is undecided, since the lowest states are too close to rank with confidence. DFT often gives a metal weak moments that the real one lacks, so this one's may not be real."]}, "run_times": {"relaxation_and_ground_state": ["The learned potential PET-MAD, first guess at the structure, which DFT may not use (16 atoms): 11 s on 4 vCPUs (Intel Xeon).", "r²SCAN single point, 4 runs (16 atoms): from 26 s (36 k-points, spin-polarised) to 60 s (200 k-points, spin-polarised, light settings) on 4 vCPUs (Intel Xeon), summing to 2.4 min.", "r²SCAN single point, 7 runs (spin-polarised): from 16 s (32 atoms, 98 k-points, light settings) to 2.4 min (32 atoms, 576 k-points) on 16 vCPUs, summing to 6.0 min.", "r²SCAN relaxation (16 atoms, 196 k-points, spin-polarised, 4 steps): 28 s on 16 vCPUs (Intel Xeon).", "r²SCAN single point, 2 runs (32 atoms, 128 k-points, spin-polarised, light settings): 63 s to 3.4 min each on 16 vCPUs.", "r²SCAN single point with band energies (16 atoms, 1,152 k-points, bands at 111 k-points, spin-polarised): 46 s on 16 vCPUs (AMD EPYC).", "Together these used 3.3 vCPU-hours."]}}